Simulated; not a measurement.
{"formula": "HgAl2Te4", "space_group": "I-4", "property": "piezoelectric response", "method": {"name": "r²SCAN+rVV10, from the Berry phases and stresses of strained cells, the Born charges and the vibrations at Γ, at 0 K, with the response to a field in r²SCAN", "program": "dft", "known_error": "In our tests of r²SCAN on three crystals like wurtzite, d₃₃ was 2 to 20% from the measured one, and a soft crystal's coefficients, or those whose electrons' and atoms' parts largely cancel, can be much further off."}, "notes": ["The coefficients are the independent ones of one domain, in Voigt's notation, with x along a and y in the plane of a and b. e is for a held strain, and d for a free crystal. Both change sign in the inverted crystal.", "The values leave out spin–orbit coupling.", "The remaining notes are on the crystal's structure and ground state.", "The gap in r²SCAN+rVV10 is typically 20 to 30% too narrow, by our tests.", "With spin–orbit coupling a gap in r²SCAN+rVV10 is usually too narrow, so it needn't be nearer the real one than the gap without."], "caution": "Some of these results are doubtful; see the notes after them.", "structure": {"cell": {"a": 6.176, "c": 11.795}, "sites": [["Hg", "2a", 0, 0, 0], ["Al", "2b", 0, 0, 0.5], ["Al", "2c", 0, 0.5, 0.25], ["Te", "8g", 0.2243, 0.2465, 0.6386]], "relaxed_in": "r²SCAN+rVV10", "starting_structure": "a calculated one from the Materials Project"}, "values": {"largest_longitudinal_e_C_per_m2": 0.21, "largest_longitudinal_d_pC_per_N": 4.1, "largest_shear_d_pC_per_N": 7.6, "size_of_hydrostatic_d_pC_per_N": 0.0, "largest_longitudinal_g_mV_m_per_N": 38.0, "largest_thickness_coupling_k2_percent": 0.6, "largest_shear_thickness_coupling_k2_percent": 1.4, "largest_clamped_film_e31f_C_per_m2": 0.2, "largest_harvesting_figure_GPa": 0.38, "e_C_per_m2": {"e14": 0.2, "e15": -0.05, "e31": -0.01, "e36": 0.14}, "d_pC_per_N": {"d14": 7.3, "d15": -1.9, "d31": -0.5, "d36": 5.9}, "elastic_constants_GPa": {"C11": 49.2, "C12": 21.7, "C13": 28.3, "C33": 49.3, "C44": 26.7, "C66": 23.2, "C16": 0.3}}, "ground_state": {"method": "r²SCAN+rVV10", "program": "dft", "energy_above_hull_meV_per_atom": 0, "magnetic_order": "none"}, "notes_on_the_results": {"notes": ["The longitudinal e is largest in size along (x, y, z) = (0.51, 0.64, 0.58), at +0.21 C/m². Of that, −0.59 comes from the electrons with the atoms held, and +0.80 from the atoms' shifts.", "A plate's most nearly longitudinal thickness vibration has a coupling k² of up to 0.6%, with the plate's normal along (x, y, z) = (0.51, 0.66, 0.55). Along it, the static permittivity with the cell held is 12.0, and the stiffness against stretching is 67 GPa. A shear thickness vibration's k² is up to 1.4%, with the normal along (x, y, z) = (0.61, 0.79, 0.00). Its motion is along (x, y, z) = (0.00, 0.00, 1.00), with an e of 0.20 C/m² in size and a stiffness at zero field of 26.7 GPa. The static permittivity along that normal is 12.4.", "In a film that its substrate holds in the plane, the transverse coefficient e₃₁,f, which is the charge on its faces for a stretch in the plane, is up to 0.20 C/m² in size, with the film's normal along (x, y, z) = (−0.13, 0.99, 0.00). With that normal, e₃₁,f is −0.20 C/m² for a stretch along (x, y, z) = (−0.70, −0.09, 0.71), against +0.20 for one across that. Of the −0.20, +0.50 comes from the electrons with the atoms held, and −0.70 from the atoms' shifts. The harvesting figure e₃₁,f²/ε is up to 0.38 GPa, with the normal along (x, y, z) = (−0.12, 0.99, 0.03), where the film's relative permittivity is 12.4.", "In size, the largest longitudinal d is 4.1 pC/N, along (x, y, z) = (0.50, 0.64, 0.58). The largest voltage coefficient g of a plate with electrodes on its faces, which is d over the free crystal's permittivity, both along its normal, is 38.0 mV m/N, along (x, y, z) = (0.50, 0.63, 0.59). The largest shear coefficient of any cut is 7.6 pC/N in size, with the field along (x, y, z) = (0.61, 0.79, 0.00), and the shear in a plane that contains the field. The crystal isn't polar, so an equal pressure on all sides gives no polarisation.", "The electrons' and the atoms' parts largely cancel, so e and the figures that follow from it are rough."]}, "run_times": {"this_property": ["r²SCAN+rVV10 finite-difference Γ-point phonons with their ground state (7 atoms, 75 k-points): 32 s on 16 vCPUs (AMD EPYC).", "r²SCAN DFPT permittivity and Born charges with their ground state (7 atoms, 75 k-points, 7×7×7 k-mesh for the density and further k-points of its own for the field's response): 97 s on 4 vCPUs (AMD EPYC 9R45).", "r²SCAN+rVV10 single point with Berry-phase polarisation, 3 runs (7 atoms, 6×6×6 k-mesh): 16 to 26 s each on 4 vCPUs (AMD EPYC), summing to 68 s.", "r²SCAN+rVV10 single point with Berry-phase polarisation, 2 runs (7 atoms, 6×6×6 k-mesh): 12 to 14 s each on 16 vCPUs (AMD EPYC).", "Together these used 26 vCPU-minutes."]}}